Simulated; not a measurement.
{"material": "Rh₂Ge on AlN(0001)", "family": "contacts to nitride semiconductors", "design": {"semiconductor": "AlN", "face": "(0001)", "contact": "Rh2Ge"}, "name": "Rh₂Ge on AlN(0001)", "semiconductor": "AlN", "semiconductor_face": "(0001)", "contact": "Rh2Ge", "contact_structure": "Co₂Si type", "contact_space_group": "Pnma", "spin": "none, so any magnetic order is left out", "terminating_element": null, "segregated_element": null, "method": "Periodic cells of alternating semiconductor and contact, each with two interfaces and its own orientation of the contact, which takes the strain. The learned potential PET-MAD chose each cell's endings and arrangement. Our DFT code then relaxed all but the semiconductor's middle in r²SCAN (PAW, 480 eV). A barrier joins r²SCAN's Fermi level to the bulk's HSE06 band edges through the electrostatic potential in that middle, with spin–orbit coupling in the valence edge. It is the named face's, and the interface energy is the mean of that face's and the opposite one's. The interface energy is against the bulk semiconductor and the strained contact, whose strain energy is the learned potential's, at the chemical potentials given, which are in the middle of any range that is left free, and against the pure element for any added atoms. That with no reservoir has each cell at the potentials that favour it least, of those that the two crystals allow. A relaxation has settled once its forces are under 0.12 eV/Å and the next step promises under 0.03 eV, or once they are under 0.35 eV/Å and two steps have gained under 0.03 eV.", "check_against_measurements": {"summary": "This method failed its comparison with measurements on such contacts. Against published electron barriers of 13 contacts on GaN and AlN, it was 1.16 eV off (root mean square), though studies of n-type and p-type layers differ by more than that among themselves. Within one study, the difference between two contacts was 1.00 eV off, which is worse than the 0.42 eV of predicting none. AlGaN₂, BN, most compounds and interface energies are unchecked. That comparison came before the search was made to favour stoichiometric faces, and a rerun of most of its cases was still worse than predicting none. The calculated gaps of GaN and AlN are 3.15 and 5.61 eV, against a measured 3.43 (Liu et al., MRS Proceedings) and 6.02 (Physical Review B 82, 075208, 2010). So these values are this method's, and aren't known to be a real contact's.", "properties": {}}, "notes": ["on this polar face the barrier is rough, as the potential's slope in the semiconductor's middle is followed in a straight line to the face", "every interface is clean and at 0 K; the search lets the outer 3 to 4 Å of each crystal mix, which for a reactive metal can take up most or all of the contact, as that may be only 11 Å thick", "the search is short and can miss the lowest arrangement, and the barriers have no image lowering or band bending", "the k-mesh is shifted to leave out the zone's centre, so states at a band's very edge aren't sampled; a negative barrier means that the Fermi level lies in the band, and its size is rough", "VASP supplied the band edges' small steps from the k-mesh to the true extrema, and the spin–orbit shift", "in choosing the cells, any more or less N than a stoichiometric face has was priced at whichever end of the semiconductor's range of chemical potentials favours it least", "the search could add or remove outer atoms, so the element that meets the contact needn't be the one that usually ends this face"], "electron_barrier_eV": 2.54, "hole_barrier_eV": 3.07, "hse06_band_gap_eV": 5.61, "interface_energy_J_per_m2": 2.15, "interface_energy_with_no_reservoir_J_per_m2": 2.36, "values_are": "means over the cells", "cells_without_a_result": 0, "barrier_standard_error_eV": 0.19, "barrier_standard_error_is": "from the 0.27 eV by which such a contact's cells usually scatter", "chemical_potentials_against_the_elements_eV": {"Al": -1.63, "N": -1.63, "Rh": -0.35, "Ge": -0.7}, "cells": [{"contact_face": "(001)", "contact_strains_percent": [3.3, -2.0], "area_angstrom2": 66.8, "formula": "Al72Ge24N72Rh45", "electron_barrier_eV": 2.69, "hole_barrier_eV": 2.92, "interface_energy_J_per_m2": 2.21, "rough_electron_barrier_at_the_opposite_face_eV": 3.47, "k_mesh": [6, 2, 1], "largest_force_eV_per_angstrom": 0.02, "relaxation_settled": true, "thickest_mixed_layer_angstrom": 0.0, "contact_atoms": 69, "contact_atoms_over_3.6_angstrom_from_the_semiconductors": 49, "structure_from_the_learned_potential": {"lattice_angstrom": [[0.0, 5.38, 0.0], [-12.424, 0.0, 0.0], [-4.659, -1.343, 37.588]], "species": ["Rh", "Rh", "Rh", "Rh", "Rh", "Rh", "Ge", "Ge", "Ge", "Rh", "Rh", "Rh", "Rh", "Rh", "Rh", "Ge", "Ge", "Ge", "N", "N", "N", "N", "N", "N", "N", "N", "Al", "Al", "Al", "Al", "Al", "Al", "Al", "Al", "N", "N", "N", "N", "N", "N", "N", "N", "Al", "Al", "Al", "Al", "Al", "Al", "Al", "Al", "N", "N", "N", "N", "N", "N", "N", "N", "Al", "Al", "Al", "Al", "Al", "Al", "Al", "Al", "N", "N", "N", "N", "N", "N", "N", "N", "Al", "Al", "Al", "Al", "Al", "Al", "Al", "Al", "N", "N", "N", "N", "N", "N", "N", "N", "Al", "Al", "Al", "Al", "Al", "Al", "Al", "Al", "N", "N", "N", "N", "N", "N", "N", "N", "Al", "Al", "Al", "Al", "Al", "Al", "Al", "Al", "N", "N", "N", "N", "N", "N", "N", "N", "Al", "Al", "Al", "Al", "Al", "Al", "Al", "Al", "N", "N", "N", "N", "N", "N", "N", "N", "Al", "Al", "Al", "Al", "Al", "Al", "Al", "Al", "N", "N", "N", "N", "N", "N", "N", "N", "Al", "Al", "Al", "Al", "Al", "Al", "Al", "Al", "Rh", "Rh", "Rh", "Ge", "Ge", "Ge", "Rh", "Rh", "Rh", "Rh", "Rh", "Rh", "Ge", "Ge", "Ge", "Rh", "Rh", "Rh", "Rh", "Rh", "Rh", "Ge", "Ge", "Ge", "Rh", "Rh", "Rh", "Rh", "Rh", "Rh", "Ge", "Ge", "Ge", "Rh", "Rh", "Rh", "Rh", "Rh", "Rh", "Ge", "Ge", "Ge", "Rh", "Rh", "Rh", "Rh", "Rh", "Rh", "Ge", "Ge", "Ge"], "cartesian_positions_angstrom": [[-9.324, 2.003, -15.002], [-5.105, 1.958, -14.959], [-1.125, 1.957, -14.96], [-1.0, 4.661, -14.307], [-5.226, 4.661, -14.307], [-9.323, 4.679, -14.307], [-3.114, 2.983, -13.613], [-7.28, 3.448, -13.46], [-11.377, 3.45, -13.46], [-11.366, 1.027, -13.401], [-7.285, 1.028, -13.399], [-3.115, 5.058, -12.306], [-5.1, 2.762, -12.276], [-1.131, 2.758, -12.278], [-9.345, 2.761, -12.11], [-9.324, 0.378, -12.11], [-0.77, 0.308, -12.028], [-5.458, 0.309, -12.025], [-0.047, -0.001, -10.253], [-6.169, -0.001, -10.248], [-10.804, 2.698, -10.241], [-7.83, 2.7, -10.235], [-9.319, 0.016, -10.239], [-4.692, 2.662, -10.194], [-1.522, 2.662, -10.192], [-3.107, 5.335, -10.174], [-3.107, 1.77, -9.718], [-10.887, 4.459, -9.711], [-7.751, 4.459, -9.708], [-12.371, 1.819, -9.682], [-6.266, 1.82, -9.678], [-1.578, 4.433, -9.622], [-4.636, 4.433, -9.623], [-9.317, 1.823, -9.585], [-10.873, 4.493, -7.799], [-7.763, 4.493, -7.796], [-3.106, 1.787, -7.785], [-6.23, 1.792, -7.771], [-12.405, 1.792, -7.774], [-1.548, 4.475, -7.739], [-4.665, 4.475, -7.74], [-9.318, 1.787, -7.714], [-1.552, 2.674, -7.181], [-4.66, 2.674, -7.18], [-12.419, 0.003, -7.173], [-6.217, 0.003, -7.172], [-3.106, 0.0, -7.171], [-9.318, 5.372, -7.168], [-7.763, 2.7, -7.169], [-10.873, 2.7, -7.169], [-9.318, -0.006, -5.272], [-10.873, 2.695, -5.271], [-6.216, 5.379, -5.273], [-7.763, 2.695, -5.271], [-3.106, 5.378, -5.27], [-4.66, 2.683, -5.275], [0.004, -0.0, -5.274], [-1.552, 2.683, -5.276], [-10.872, 4.483, -4.676], [-0.0, 1.793, -4.681], [-7.765, 4.484, -4.676], [-9.318, 1.794, -4.687], [-4.66, 4.479, -4.686], [-6.212, 1.792, -4.681], [-1.552, 4.479, -4.686], [-3.106, 1.79, -4.681], [-10.871, 4.483, -2.781], [0.0, 1.793, -2.781], [-7.765, 4.483, -2.781], [-9.318, 1.793, -2.781], [-4.659, 4.483, -2.781], [-6.212, 1.793, -2.781], [-1.553, 4.483, -2.781], [-3.106, 1.793, -2.781], [-9.318, 0.0, -2.193], [-10.871, 2.69, -2.193], [-6.212, 5.38, -2.193], [-7.765, 2.69, -2.193], [-3.106, 5.38, -2.193], [-4.659, 2.69, -2.193], [0.0, 0.0, -2.193], [-1.553, 2.69, -2.193], [-9.318, 0.0, -0.294], [-10.871, 2.69, -0.294], [-6.212, 5.38, -0.294], [-7.765, 2.69, -0.294], [-3.106, 5.38, -0.294], [-4.659, 2.69, -0.294], [0.0, 0.0, -0.294], [-1.553, 2.69, -0.294], [-10.871, 4.483, 0.294], [0.0, 1.793, 0.294], [-7.765, 4.483, 0.294], [-9.318, 1.793, 0.294], [-4.659, 4.483, 0.294], [-6.212, 1.793, 0.294], [-1.553, 4.483, 0.294], [-3.106, 1.793, 0.294], [-10.871, 4.483, 2.193], [0.0, 1.793, 2.193], [-7.765, 4.483, 2.193], [-9.318, 1.793, 2.193], [-4.659, 4.483, 2.193], [-6.212, 1.793, 2.193], [-1.553, 4.483, 2.193], [-3.106, 1.793, 2.193], [-9.318, 0.0, 2.781], [-10.871, 2.69, 2.781], [-6.212, 5.38, 2.781], [-7.765, 2.69, 2.781], [-3.106, 5.38, 2.781], [-4.659, 2.69, 2.781], [0.0, 0.0, 2.781], [-1.553, 2.69, 2.781], [-9.325, -0.001, 4.684], [-10.88, 2.688, 4.691], [-6.204, 5.379, 4.684], [-7.765, 2.687, 4.674], [-3.098, 5.383, 4.693], [-4.65, 2.688, 4.691], [-0.008, 0.004, 4.692], [-1.553, 2.692, 4.713], [-10.882, 4.483, 5.258], [-0.001, 1.788, 5.285], [-7.765, 4.482, 5.238], [-9.32, 1.797, 5.249], [-4.648, 4.483, 5.258], [-6.21, 1.797, 5.249], [-1.553, 4.49, 5.284], [-3.105, 1.788, 5.285], [-7.764, 4.482, 7.131], [-9.315, 1.802, 7.153], [-6.214, 1.802, 7.153], [-10.887, 4.483, 7.167], [-4.641, 4.484, 7.167], [-1.552, 4.496, 7.219], [-3.108, 1.784, 7.226], [0.002, 1.784, 7.226], [-9.318, 5.379, 7.688], [-6.211, 5.38, 7.688], [-7.765, 2.702, 7.714], [-10.852, 2.7, 7.74], [-4.677, 2.7, 7.74], [-1.553, 2.703, 7.758], [-12.413, 5.363, 7.8], [-3.115, 5.364, 7.8], [-9.318, 5.374, 9.569], [-6.212, 5.375, 9.57], [-7.765, 2.716, 9.643], [-10.836, 2.69, 9.665], [-4.695, 2.691, 9.666], [-1.554, 2.704, 9.684], [-12.409, 5.339, 9.775], [-3.12, 5.34, 9.774], [-12.401, 1.825, 10.159], [-3.132, 1.827, 10.162], [-9.273, 1.753, 10.209], [-6.258, 1.755, 10.21], [-7.765, 4.514, 10.214], [-4.782, 4.45, 10.337], [-10.747, 4.446, 10.339], [-1.553, 4.453, 10.457], [-11.998, 0.36, 12.071], [-3.53, 0.358, 12.074], [-7.764, 0.583, 12.224], [-1.553, 1.672, 12.766], [-5.632, 1.65, 12.804], [-9.899, 1.652, 12.806], [-9.818, 4.101, 12.938], [-5.712, 4.1, 12.94], [-1.551, 4.053, 13.018], [-3.619, 2.291, 14.093], [-11.914, 2.29, 14.096], [-7.767, 2.416, 14.177], [-11.866, 4.711, 14.308], [-3.665, 4.71, 14.309], [-7.766, 4.768, 14.342], [-5.722, 0.657, 15.095], [-9.813, 0.657, 15.096], [-1.555, 0.628, 15.084], [-5.67, 3.357, 15.749], [-9.864, 3.358, 15.749], [-1.556, 3.329, 15.754], [-7.77, 2.06, 16.572], [-11.912, 2.058, 16.548], [-3.626, 2.058, 16.546], [-7.767, 4.992, 16.803], [-11.919, 5.002, 16.763], [-3.616, 5.002, 16.763], [-5.702, 1.416, 17.849], [-9.839, 1.416, 17.849], [-1.558, 1.405, 17.847], [-5.688, 4.347, 18.058], [-9.847, 4.347, 18.059], [-1.556, 4.341, 18.052], [-7.768, 3.073, 18.865], [-11.909, 3.068, 18.849], [-3.628, 3.068, 18.849], [-7.77, 0.381, 19.56], [-11.901, 0.385, 19.508], [-3.638, 0.385, 19.508], [-5.712, 1.65, 20.327], [-9.831, 1.649, 20.327], [-1.56, 1.665, 20.306], [-5.703, 4.098, 20.528], [-9.837, 4.098, 20.53], [-1.558, 4.111, 20.518], [-7.772, 2.352, 21.625], [-11.913, 2.287, 21.612], [-3.631, 2.288, 21.613], [-7.772, 4.731, 21.923], [-11.906, 4.742, 21.778], [-3.636, 4.742, 21.778]]}, "structure_relaxed_in_r2scan": {"lattice_angstrom": [[0.0, 5.38, 0.0], [-12.424, 0.0, 0.0], [-4.661, -1.341, 37.601]], "species": ["Rh", "Rh", "Rh", "Rh", "Rh", "Rh", "Ge", "Ge", "Ge", "Rh", "Rh", "Rh", "Rh", "Rh", "Rh", "Ge", "Ge", "Ge", "N", "N", "N", "N", "N", "N", "N", "N", "Al", "Al", "Al", "Al", "Al", "Al", "Al", "Al", "N", "N", "N", "N", "N", "N", "N", "N", "Al", "Al", "Al", "Al", "Al", "Al", "Al", "Al", "N", "N", "N", "N", "N", "N", "N", "N", "Al", "Al", "Al", "Al", "Al", "Al", "Al", "Al", "N", "N", "N", "N", "N", "N", "N", "N", "Al", "Al", "Al", "Al", "Al", "Al", "Al", "Al", "N", "N", "N", "N", "N", "N", "N", "N", "Al", "Al", "Al", "Al", "Al", "Al", "Al", "Al", "N", "N", "N", "N", "N", "N", "N", "N", "Al", "Al", "Al", "Al", "Al", "Al", "Al", "Al", "N", "N", "N", "N", "N", "N", "N", "N", "Al", "Al", "Al", "Al", "Al", "Al", "Al", "Al", "N", "N", "N", "N", "N", "N", "N", "N", "Al", "Al", "Al", "Al", "Al", "Al", "Al", "Al", "N", "N", "N", "N", "N", "N", "N", "N", "Al", "Al", "Al", "Al", "Al", "Al", "Al", "Al", "Rh", "Rh", "Rh", "Ge", "Ge", "Ge", "Rh", "Rh", "Rh", "Rh", "Rh", "Rh", "Ge", "Ge", "Ge", "Rh", "Rh", "Rh", "Rh", "Rh", "Rh", "Ge", "Ge", "Ge", "Rh", "Rh", "Rh", "Rh", "Rh", "Rh", "Ge", "Ge", "Ge", "Rh", "Rh", "Rh", "Rh", "Rh", "Rh", "Ge", "Ge", "Ge", "Rh", "Rh", "Rh", "Rh", "Rh", "Rh", "Ge", "Ge", "Ge"], "cartesian_positions_angstrom": [[-9.319, 1.992, -15.006], [-5.077, 1.926, -14.943], [-1.139, 1.926, -14.943], [-0.961, 4.648, -14.281], [-5.252, 4.648, -14.28], [-9.318, 4.678, -14.282], [-3.108, 3.031, -13.632], [-7.284, 3.443, -13.493], [-11.355, 3.444, -13.492], [-11.346, 1.046, -13.392], [-7.292, 1.045, -13.392], [-3.107, 5.079, -12.291], [-5.078, 2.76, -12.27], [-1.137, 2.759, -12.27], [-9.324, 2.748, -12.072], [-9.319, 0.372, -12.101], [-0.744, 0.305, -12.031], [-5.469, 0.306, -12.03], [-0.051, 0.006, -10.239], [-6.161, 0.007, -10.239], [-10.798, 2.704, -10.228], [-7.837, 2.704, -10.227], [-9.318, 0.018, -10.225], [-4.693, 2.671, -10.176], [-1.519, 2.67, -10.176], [-3.106, 5.343, -10.165], [-3.106, 1.78, -9.708], [-10.89, 4.468, -9.709], [-7.745, 4.468, -9.709], [-12.371, 1.822, -9.68], [-6.265, 1.823, -9.679], [-1.577, 4.443, -9.62], [-4.636, 4.443, -9.62], [-9.317, 1.818, -9.577], [-10.873, 4.493, -7.788], [-7.763, 4.494, -7.787], [-3.106, 1.789, -7.769], [-6.232, 1.794, -7.763], [-12.403, 1.794, -7.763], [-1.548, 4.479, -7.729], [-4.665, 4.479, -7.729], [-9.318, 1.787, -7.704], [-1.55, 2.677, -7.181], [-4.662, 2.677, -7.181], [-12.418, 0.005, -7.171], [-6.218, 0.005, -7.171], [-3.106, 0.003, -7.168], [-9.318, 5.372, -7.166], [-7.763, 2.701, -7.167], [-10.873, 2.701, -7.167], [-9.318, -0.006, -5.266], [-10.873, 2.697, -5.266], [-6.216, 5.381, -5.268], [-7.763, 2.697, -5.266], [-3.106, 5.379, -5.264], [-4.66, 2.684, -5.272], [0.004, 0.002, -5.268], [-1.552, 2.684, -5.272], [-10.872, 4.485, -4.677], [-0.0, 1.794, -4.683], [-7.764, 4.485, -4.677], [-9.318, 1.795, -4.689], [-4.66, 4.48, -4.688], [-6.212, 1.794, -4.683], [-1.552, 4.48, -4.689], [-3.106, 1.792, -4.684], [-10.871, 4.483, -2.781], [0.0, 1.793, -2.781], [-7.765, 4.483, -2.781], [-9.318, 1.793, -2.781], [-4.659, 4.483, -2.781], [-6.212, 1.793, -2.781], [-1.553, 4.483, -2.781], [-3.106, 1.793, -2.781], [-9.318, 0.0, -2.193], [-10.871, 2.69, -2.193], [-6.212, 5.38, -2.193], [-7.765, 2.69, -2.193], [-3.106, 5.38, -2.193], [-4.659, 2.69, -2.193], [0.0, 0.0, -2.193], [-1.553, 2.69, -2.193], [-9.318, 0.0, -0.294], [-10.871, 2.69, -0.294], [-6.212, 5.38, -0.294], [-7.765, 2.69, -0.294], [-3.106, 5.38, -0.294], [-4.659, 2.69, -0.294], [0.0, 0.0, -0.294], [-1.553, 2.69, -0.294], [-10.871, 4.483, 0.294], [0.0, 1.793, 0.294], [-7.765, 4.483, 0.294], [-9.318, 1.793, 0.294], [-4.659, 4.483, 0.294], [-6.212, 1.793, 0.294], [-1.553, 4.483, 0.294], [-3.106, 1.793, 0.294], [-10.871, 4.483, 2.193], [0.0, 1.793, 2.193], [-7.765, 4.483, 2.193], [-9.318, 1.793, 2.193], [-4.659, 4.483, 2.193], [-6.212, 1.793, 2.193], [-1.553, 4.483, 2.193], [-3.106, 1.793, 2.193], [-9.318, 0.0, 2.781], [-10.871, 2.69, 2.781], [-6.212, 5.38, 2.781], [-7.765, 2.69, 2.781], [-3.106, 5.38, 2.781], [-4.659, 2.69, 2.781], [0.0, 0.0, 2.781], [-1.553, 2.69, 2.781], [-9.323, -0.001, 4.678], [-10.878, 2.687, 4.685], [-6.206, 5.379, 4.679], [-7.765, 2.686, 4.67], [-3.1, 5.382, 4.686], [-4.652, 2.687, 4.685], [-0.006, 0.002, 4.686], [-1.553, 2.691, 4.704], [-10.881, 4.482, 5.262], [-0.001, 1.787, 5.288], [-7.765, 4.479, 5.245], [-9.319, 1.796, 5.257], [-4.649, 4.482, 5.262], [-6.211, 1.796, 5.257], [-1.553, 4.488, 5.287], [-3.105, 1.787, 5.288], [-7.765, 4.479, 7.13], [-9.315, 1.799, 7.154], [-6.215, 1.799, 7.154], [-10.886, 4.482, 7.158], [-4.644, 4.482, 7.158], [-1.553, 4.491, 7.204], [-3.108, 1.782, 7.212], [0.002, 1.782, 7.212], [-9.319, 5.374, 7.707], [-6.211, 5.374, 7.706], [-7.765, 2.699, 7.738], [-10.856, 2.699, 7.754], [-4.674, 2.699, 7.754], [-1.553, 2.699, 7.774], [-12.416, 5.36, 7.811], [-3.114, 5.36, 7.811], [-9.316, 5.366, 9.574], [-6.214, 5.366, 9.573], [-7.765, 2.71, 9.652], [-10.836, 2.692, 9.658], [-4.694, 2.692, 9.658], [-1.553, 2.695, 9.681], [-12.41, 5.336, 9.751], [-3.12, 5.336, 9.751], [-12.397, 1.818, 10.173], [-3.133, 1.818, 10.173], [-9.282, 1.746, 10.219], [-6.248, 1.746, 10.219], [-7.765, 4.506, 10.253], [-4.779, 4.446, 10.367], [-10.751, 4.446, 10.368], [-1.553, 4.448, 10.472], [-11.992, 0.405, 12.103], [-3.541, 0.406, 12.104], [-7.767, 0.592, 12.24], [-1.555, 1.7, 12.805], [-5.636, 1.675, 12.832], [-9.898, 1.675, 12.831], [-9.824, 4.103, 12.937], [-5.71, 4.103, 12.937], [-1.555, 4.068, 13.023], [-3.631, 2.338, 14.108], [-11.904, 2.338, 14.108], [-7.767, 2.43, 14.188], [-11.875, 4.753, 14.312], [-3.66, 4.753, 14.312], [-7.767, 4.774, 14.337], [-5.725, 0.668, 15.106], [-9.81, 0.668, 15.106], [-1.556, 0.646, 15.097], [-5.674, 3.356, 15.776], [-9.861, 3.356, 15.776], [-1.556, 3.33, 15.778], [-7.768, 2.067, 16.583], [-11.912, 2.066, 16.553], [-3.624, 2.066, 16.554], [-7.768, 5.007, 16.808], [-11.918, 5.021, 16.783], [-3.617, 5.02, 16.783], [-5.7, 1.407, 17.893], [-9.836, 1.407, 17.893], [-1.556, 1.395, 17.878], [-5.692, 4.34, 18.061], [-9.844, 4.34, 18.06], [-1.556, 4.33, 18.057], [-7.768, 3.081, 18.876], [-11.908, 3.075, 18.862], [-3.628, 3.075, 18.862], [-7.768, 0.389, 19.566], [-11.908, 0.394, 19.52], [-3.628, 0.394, 19.521], [-5.706, 1.623, 20.372], [-9.831, 1.623, 20.372], [-1.556, 1.656, 20.335], [-5.696, 4.081, 20.531], [-9.841, 4.082, 20.531], [-1.556, 4.097, 20.531], [-7.768, 2.367, 21.625], [-11.903, 2.294, 21.606], [-3.633, 2.294, 21.606], [-7.769, 4.73, 21.897], [-11.9, 4.746, 21.792], [-3.637, 4.745, 21.792]]}}, {"contact_face": "(100)", "contact_strains_percent": [2.5, -6.1], "area_angstrom2": 58.5, "formula": "Al63Ge20N63Rh34", "electron_barrier_eV": 2.4, "hole_barrier_eV": 3.21, "interface_energy_J_per_m2": 2.09, "rough_electron_barrier_at_the_opposite_face_eV": 3.12, "k_mesh": [4, 4, 1], "largest_force_eV_per_angstrom": 0.044, "relaxation_settled": true, "thickest_mixed_layer_angstrom": 0.0, "contact_atoms": 54, "contact_atoms_over_3.6_angstrom_from_the_semiconductors": 38, "structure_from_the_learned_potential": {"lattice_angstrom": [[-1.553, 8.069, 0.0], [-6.212, -5.38, 0.0], [-1.894, 2.691, 36.17]], "species": ["Ge", "Ge", "Ge", "Ge", "Rh", "Rh", "Rh", "Rh", "Rh", "Rh", "Rh", "Rh", "Ge", "Ge", "Ge", "Ge", "N", "N", "N", "N", "N", "N", "N", "Al", "Al", "Al", "Al", "Al", "Al", "Al", "N", "N", "N", "N", "N", "N", "N", "Al", "Al", "Al", "Al", "Al", "Al", "Al", "N", "N", "N", "N", "N", "N", "N", "Al", "Al", "Al", "Al", "Al", "Al", "Al", "N", "N", "N", "N", "N", "N", "N", "Al", "Al", "Al", "Al", "Al", "Al", "Al", "N", "N", "N", "N", "N", "N", "N", "Al", "Al", "Al", "Al", "Al", "Al", "Al", "N", "N", "N", "N", "N", "N", "N", "Al", "Al", "Al", "Al", "Al", "Al", "Al", "N", "N", "N", "N", "N", "N", "N", "Al", "Al", "Al", "Al", "Al", "Al", "Al", "N", "N", "N", "N", "N", "N", "N", "Al", "Al", "Al", "Al", "Al", "Al", "Al", "N", "N", "N", "N", "N", "N", "N", "Al", "Al", "Al", "Al", "Al", "Al", "Al", "Rh", "Rh", "Ge", "Ge", "Ge", "Ge", "Rh", "Rh", "Rh", "Rh", "Rh", "Rh", "Rh", "Rh", "Ge", "Ge", "Ge", "Ge", "Rh", "Rh", "Rh", "Rh", "Rh", "Rh", "Rh", "Rh", "Ge", "Ge", "Ge", "Ge", "Rh", "Rh", "Rh", "Rh", "Rh", "Rh", "Rh", "Rh"], "cartesian_positions_angstrom": [[-5.95, -3.935, -15.044], [-3.755, 2.763, -14.961], [-2.96, -1.379, -14.756], [-7.006, 0.042, -14.917], [-4.524, 0.458, -14.575], [-5.295, 4.453, -14.17], [-1.801, 1.278, -13.799], [-6.604, 2.02, -13.548], [-6.076, -1.798, -13.525], [-4.199, 2.332, -12.446], [-3.299, 5.374, -12.279], [-3.251, -0.226, -12.212], [-1.862, 3.165, -12.172], [-0.71, -0.372, -12.152], [-5.726, 0.223, -12.126], [-4.215, -2.494, -12.072], [-0.082, -0.015, -10.306], [-4.65, 2.683, -10.297], [-1.548, 2.738, -10.281], [-6.181, 0.023, -10.254], [-4.639, -2.719, -10.224], [-3.09, 5.376, -10.168], [-3.106, -0.03, -10.12], [-6.237, -3.597, -9.727], [-6.214, 1.843, -9.721], [-3.119, 1.791, -9.705], [-4.614, 4.433, -9.67], [-1.54, 4.518, -9.653], [-4.646, -0.903, -9.605], [-1.585, -0.93, -9.586], [-6.215, -3.592, -7.82], [-6.22, 1.804, -7.809], [-3.1, 1.797, -7.784], [-1.539, 4.488, -7.767], [-4.66, 4.473, -7.768], [-4.672, -0.905, -7.737], [-1.549, -0.903, -7.717], [-1.55, 2.688, -7.184], [-4.657, 2.682, -7.182], [-4.663, -2.705, -7.173], [-6.209, -5.375, -7.17], [-3.108, 0.007, -7.164], [-6.215, 0.016, -7.164], [-3.107, 5.366, -7.158], [-4.664, -2.696, -5.277], [-6.214, 0.006, -5.272], [-3.108, 0.002, -5.269], [-4.66, 2.685, -5.281], [0.005, 0.004, -5.276], [-1.549, 2.688, -5.284], [-3.106, 5.372, -5.266], [-6.213, -3.587, -4.675], [-1.552, 4.48, -4.678], [-4.66, -0.898, -4.682], [-6.211, 1.795, -4.674], [-1.553, -0.898, -4.683], [-3.105, 1.794, -4.68], [-4.662, 4.478, -4.68], [-6.212, -3.586, -2.781], [-1.553, 4.483, -2.781], [-4.659, -0.897, -2.781], [-6.212, 1.793, -2.781], [-1.553, -0.897, -2.781], [-3.106, 1.793, -2.781], [-4.659, 4.483, -2.781], [-4.659, -2.69, -2.193], [-6.212, 0.0, -2.193], [-3.106, 0.0, -2.193], [-4.659, 2.69, -2.193], [0.0, 0.0, -2.193], [-1.553, 2.69, -2.193], [-3.106, 5.38, -2.193], [-4.659, -2.69, -0.294], [-6.212, 0.0, -0.294], [-3.106, 0.0, -0.294], [-4.659, 2.69, -0.294], [0.0, 0.0, -0.294], [-1.553, 2.69, -0.294], [-3.106, 5.38, -0.294], [-6.212, -3.586, 0.294], [-1.553, 4.483, 0.294], [-4.659, -0.897, 0.294], [-6.212, 1.793, 0.294], [-1.553, -0.897, 0.294], [-3.106, 1.793, 0.294], [-4.659, 4.483, 0.294], [-6.212, -3.586, 2.193], [-1.553, 4.483, 2.193], [-4.659, -0.897, 2.193], [-6.212, 1.793, 2.193], [-1.553, -0.897, 2.193], [-3.106, 1.793, 2.193], [-4.659, 4.483, 2.193], [-4.659, -2.69, 2.781], [-6.212, 0.0, 2.781], [-3.106, 0.0, 2.781], [-4.659, 2.69, 2.781], [0.0, 0.0, 2.781], [-1.553, 2.69, 2.781], [-3.106, 5.38, 2.781], [-4.661, -2.689, 4.691], [-6.215, -0.003, 4.686], [-3.108, -0.002, 4.691], [-4.657, 2.694, 4.698], [0.001, 0.004, 4.688], [-1.55, 2.688, 4.685], [-3.105, 5.379, 4.688], [-6.212, -3.584, 5.269], [-1.555, 4.477, 5.264], [-4.664, -0.897, 5.262], [-6.215, 1.789, 5.255], [-1.55, -0.896, 5.259], [-3.099, 1.792, 5.259], [-4.66, 4.494, 5.263], [-6.212, 1.782, 7.165], [-1.541, -0.894, 7.169], [-3.094, 1.791, 7.172], [-1.56, 4.469, 7.176], [-4.668, -0.896, 7.183], [-4.662, 4.51, 7.192], [-6.21, -3.582, 7.196], [-4.658, 2.694, 7.681], [-3.101, -0.008, 7.722], [-6.232, -0.01, 7.746], [-7.753, 2.688, 7.739], [-3.086, 5.393, 7.748], [-4.672, -2.677, 7.75], [-1.554, 2.689, 7.776], [-4.653, 2.73, 9.583], [-3.105, -0.02, 9.632], [-6.264, -0.022, 9.668], [-7.725, 2.672, 9.66], [-3.08, 5.404, 9.677], [-4.702, -2.671, 9.734], [-1.57, 2.658, 9.724], [-4.631, 4.5, 10.139], [-3.178, 1.759, 10.196], [-6.157, 1.773, 10.224], [-6.255, -3.646, 10.321], [-4.677, -0.811, 10.267], [-1.533, -0.852, 10.284], [-1.585, 4.452, 10.383], [-4.432, -2.656, 12.03], [-4.952, 1.378, 12.42], [-3.678, 5.925, 12.69], [-2.632, 1.957, 12.715], [-6.593, 3.147, 12.746], [-5.874, -0.82, 12.861], [-1.178, 0.074, 12.724], [-2.012, 4.244, 12.95], [-4.54, 3.692, 13.95], [-3.653, -0.546, 13.941], [-6.295, -3.04, 14.148], [-7.094, 1.106, 14.192], [-2.668, 1.847, 15.099], [-3.359, 5.857, 15.186], [-4.976, 1.462, 15.309], [-4.184, -2.62, 15.332], [-1.03, 0.087, 15.448], [-1.781, 4.063, 15.593], [-6.512, 3.228, 16.009], [-5.698, -0.79, 15.891], [-3.926, 3.675, 16.802], [-3.123, -0.322, 16.799], [-0.704, 2.227, 17.041], [-1.418, 6.283, 17.062], [-4.331, -2.68, 17.807], [-5.094, 1.396, 17.788], [-3.569, 5.883, 18.055], [-2.794, 1.799, 18.234], [-6.678, 3.146, 18.515], [-5.889, -0.87, 18.362], [-1.208, 0.03, 18.842], [-1.993, 4.082, 18.73], [-4.565, 3.558, 19.588], [-3.927, -0.458, 19.686], [-6.196, -2.962, 19.892], [-6.879, 0.909, 19.938], [-3.415, 5.917, 20.459], [-2.661, 1.877, 20.671]]}, "structure_relaxed_in_r2scan": {"lattice_angstrom": [[-1.553, 8.069, 0.0], [-6.212, -5.38, 0.0], [-1.938, 2.652, 36.128]], "species": ["Ge", "Ge", "Ge", "Ge", "Rh", "Rh", "Rh", "Rh", "Rh", "Rh", "Rh", "Rh", "Ge", "Ge", "Ge", "Ge", "N", "N", "N", "N", "N", "N", "N", "Al", "Al", "Al", "Al", "Al", "Al", "Al", "N", "N", "N", "N", "N", "N", "N", "Al", "Al", "Al", "Al", "Al", "Al", "Al", "N", "N", "N", "N", "N", "N", "N", "Al", "Al", "Al", "Al", "Al", "Al", "Al", "N", "N", "N", "N", "N", "N", "N", "Al", "Al", "Al", "Al", "Al", "Al", "Al", "N", "N", "N", "N", "N", "N", "N", "Al", "Al", "Al", "Al", "Al", "Al", "Al", "N", "N", "N", "N", "N", "N", "N", "Al", "Al", "Al", "Al", "Al", "Al", "Al", "N", "N", "N", "N", "N", "N", "N", "Al", "Al", "Al", "Al", "Al", "Al", "Al", "N", "N", "N", "N", "N", "N", "N", "Al", "Al", "Al", "Al", "Al", "Al", "Al", "N", "N", "N", "N", "N", "N", "N", "Al", "Al", "Al", "Al", "Al", "Al", "Al", "Rh", "Rh", "Ge", "Ge", "Ge", "Ge", "Rh", "Rh", "Rh", "Rh", "Rh", "Rh", "Rh", "Rh", "Ge", "Ge", "Ge", "Ge", "Rh", "Rh", "Rh", "Rh", "Rh", "Rh", "Rh", "Rh", "Ge", "Ge", "Ge", "Ge", "Rh", "Rh", "Rh", "Rh", "Rh", "Rh", "Rh", "Rh"], "cartesian_positions_angstrom": [[-5.923, -3.917, -15.005], [-3.671, 2.785, -14.902], [-2.917, -1.329, -14.668], [-7.048, 0.065, -14.852], [-4.524, 0.499, -14.64], [-5.258, 4.474, -14.158], [-1.778, 1.264, -13.776], [-6.591, 2.045, -13.545], [-6.019, -1.738, -13.462], [-4.155, 2.368, -12.45], [-3.269, 5.375, -12.263], [-3.306, -0.291, -12.238], [-1.804, 3.111, -12.154], [-0.71, -0.382, -12.155], [-5.731, 0.278, -12.111], [-4.17, -2.562, -12.046], [-0.094, -0.013, -10.29], [-4.649, 2.681, -10.258], [-1.544, 2.741, -10.252], [-6.18, 0.043, -10.235], [-4.634, -2.727, -10.2], [-3.088, 5.379, -10.141], [-3.117, -0.027, -10.115], [-6.236, -3.6, -9.72], [-6.221, 1.854, -9.711], [-3.121, 1.786, -9.704], [-4.606, 4.43, -9.653], [-1.534, 4.527, -9.651], [-4.651, -0.897, -9.612], [-1.595, -0.924, -9.588], [-6.215, -3.593, -7.801], [-6.224, 1.808, -7.787], [-3.098, 1.797, -7.768], [-1.538, 4.489, -7.752], [-4.657, 4.476, -7.744], [-4.675, -0.905, -7.728], [-1.552, -0.901, -7.704], [-1.549, 2.688, -7.184], [-4.656, 2.683, -7.183], [-4.664, -2.704, -7.173], [-6.212, -5.374, -7.167], [-3.11, 0.007, -7.17], [-6.215, 0.017, -7.164], [-3.104, 5.37, -7.159], [-4.663, -2.694, -5.269], [-6.214, 0.008, -5.265], [-3.109, 0.002, -5.266], [-4.66, 2.685, -5.274], [0.003, 0.005, -5.266], [-1.549, 2.689, -5.276], [-3.106, 5.374, -5.26], [-6.213, -3.586, -4.679], [-1.552, 4.481, -4.682], [-4.661, -0.897, -4.686], [-6.211, 1.797, -4.679], [-1.554, -0.897, -4.687], [-3.105, 1.794, -4.686], [-4.661, 4.478, -4.685], [-6.212, -3.586, -2.781], [-1.553, 4.483, -2.781], [-4.659, -0.897, -2.781], [-6.212, 1.793, -2.781], [-1.553, -0.897, -2.781], [-3.106, 1.793, -2.781], [-4.659, 4.483, -2.781], [-4.659, -2.69, -2.193], [-6.212, 0.0, -2.193], [-3.106, 0.0, -2.193], [-4.659, 2.69, -2.193], [0.0, 0.0, -2.193], [-1.553, 2.69, -2.193], [-3.106, 5.38, -2.193], [-4.659, -2.69, -0.294], [-6.212, 0.0, -0.294], [-3.106, 0.0, -0.294], [-4.659, 2.69, -0.294], [0.0, 0.0, -0.294], [-1.553, 2.69, -0.294], [-3.106, 5.38, -0.294], [-6.212, -3.586, 0.294], [-1.553, 4.483, 0.294], [-4.659, -0.897, 0.294], [-6.212, 1.793, 0.294], [-1.553, -0.897, 0.294], [-3.106, 1.793, 0.294], [-4.659, 4.483, 0.294], [-6.212, -3.586, 2.193], [-1.553, 4.483, 2.193], [-4.659, -0.897, 2.193], [-6.212, 1.793, 2.193], [-1.553, -0.897, 2.193], [-3.106, 1.793, 2.193], [-4.659, 4.483, 2.193], [-4.659, -2.69, 2.781], [-6.212, 0.0, 2.781], [-3.106, 0.0, 2.781], [-4.659, 2.69, 2.781], [0.0, 0.0, 2.781], [-1.553, 2.69, 2.781], [-3.106, 5.38, 2.781], [-4.66, -2.688, 4.686], [-6.214, -0.003, 4.681], [-3.106, -0.002, 4.685], [-4.656, 2.694, 4.692], [0.002, 0.004, 4.683], [-1.548, 2.688, 4.68], [-3.104, 5.381, 4.682], [-6.211, -3.585, 5.276], [-1.555, 4.478, 5.27], [-4.663, -0.896, 5.27], [-6.213, 1.788, 5.262], [-1.548, -0.896, 5.267], [-3.097, 1.792, 5.265], [-4.658, 4.495, 5.27], [-6.209, 1.781, 7.159], [-1.54, -0.893, 7.166], [-3.094, 1.79, 7.166], [-1.56, 4.47, 7.17], [-4.668, -0.896, 7.177], [-4.66, 4.511, 7.182], [-6.208, -3.584, 7.189], [-4.655, 2.696, 7.696], [-3.1, -0.01, 7.741], [-6.233, -0.011, 7.768], [-7.749, 2.684, 7.76], [-3.084, 5.394, 7.773], [-4.67, -2.676, 7.769], [-1.552, 2.689, 7.79], [-4.646, 2.733, 9.572], [-3.104, -0.018, 9.631], [-6.268, -0.024, 9.668], [-7.713, 2.665, 9.658], [-3.08, 5.411, 9.683], [-4.696, -2.664, 9.706], [-1.57, 2.66, 9.711], [-4.631, 4.498, 10.143], [-3.179, 1.759, 10.211], [-6.135, 1.772, 10.255], [-6.254, -3.648, 10.309], [-4.677, -0.803, 10.282], [-1.53, -0.838, 10.327], [-1.59, 4.451, 10.415], [-4.469, -2.679, 11.978], [-4.937, 1.384, 12.448], [-3.713, 5.884, 12.729], [-2.607, 1.978, 12.68], [-6.636, 3.123, 12.774], [-5.894, -0.807, 12.891], [-1.24, 0.042, 12.78], [-2.011, 4.239, 12.989], [-4.569, 3.726, 13.885], [-3.701, -0.619, 13.904], [-6.275, -3.061, 14.077], [-7.078, 1.11, 14.195], [-2.691, 1.864, 15.043], [-3.362, 5.87, 15.207], [-4.982, 1.459, 15.366], [-4.19, -2.633, 15.322], [-1.036, 0.1, 15.474], [-1.8, 4.066, 15.646], [-6.515, 3.236, 16.034], [-5.704, -0.795, 15.896], [-3.947, 3.648, 16.794], [-3.113, -0.284, 16.804], [-0.721, 2.199, 16.992], [-1.412, 6.285, 17.045], [-4.343, -2.679, 17.78], [-5.12, 1.404, 17.861], [-3.575, 5.895, 18.034], [-2.793, 1.792, 18.191], [-6.675, 3.169, 18.566], [-5.875, -0.867, 18.376], [-1.199, 0.039, 18.85], [-1.989, 4.077, 18.683], [-4.546, 3.603, 19.582], [-3.931, -0.505, 19.747], [-6.194, -2.906, 19.879], [-6.906, 0.87, 19.951], [-3.362, 5.885, 20.432], [-2.682, 1.885, 20.6]]}}], "notes_on_the_results": {"notes": ["the search could add or remove atoms at the chemical potentials given, as if from a reservoir, and the interface energy includes what that gained; had the two crystals been their only source, with pure elements left over, the same cells would give 2.36 J/m², or less if those elements reacted in turn"]}, "run_times": ["structure search with the learned potential PET-MAD, 2 runs (180 to 213 atoms): 1,253 to 1,365 s each on 16 vCPUs (AMD EPYC).", "r²SCAN relaxation in our DFT code, 2 runs (180 to 213 atoms): 235 to 830 s each on 16 vCPUs (AMD EPYC).", "r²SCAN single point in our DFT code (213 atoms): 914 s on 16 vCPUs (AMD EPYC).", "r²SCAN single point in our DFT code (180 atoms): 259 s on 16 vCPUs (Intel Xeon)."]}